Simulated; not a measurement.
{"formula": "PbYCuS3", "space_group": "Pnma", "property": "dielectric response", "method": {"name": "r²SCAN perturbation theory, at 0 K", "program": "dft", "known_error": "In our tests of r²SCAN on salts of Pb or Bi, without spin–orbit coupling, no electronic permittivity under 10 was compared with a measurement."}, "notes": ["Our six compounds of Cu had electronic permittivities 15 to 38% too high.", "The indices and the reflectance, at normal incidence, hold well below the gap and above the vibrations, and the polarisability is by Clausius and Mossotti's relation. A single permittivity is a mean over directions, and the single index and the reflectance follow from the mean electronic permittivity. The principal indices are listed lowest first, and the birefringence is their spread.", "Tensors have x along a and y in the plane of a and b, and a Born tensor is that of the atom at its site's listed position, with a row for each direction of the field. An element's sites are numbered in the structure's order.", "The listed frequencies are harmonic, at Γ and transverse, with each degenerate set given once. Stability away from Γ wasn't calculated.", "The remaining notes are on the crystal's structure and ground state.", "r²SCAN puts Cu's and Ag's filled d levels too high, so such a compound's gap is typically 0.6 to 1.1 eV too narrow, and can close.", "With spin–orbit coupling a gap in r²SCAN is usually too narrow, so it needn't be nearer the real one than the gap without."], "caution": "Some of these results are doubtful; see the notes after them.", "structure": {"cell": {"a": 10.284, "b": 3.919, "c": 12.97}, "sites": [["Pb", "4c", 0.2187, 0.25, -0.0005], ["Y", "4c", 0.4801, 0.25, 0.2399], ["Cu", "4c", 0.2672, 0.25, 0.7213], ["S", "4c", 0.0947, 0.25, 0.6082], ["S", "4c", 0.2347, 0.25, 0.3256], ["S", "4c", 0.4532, 0.25, 0.6189]], "relaxed_in": "r²SCAN", "starting_structure": "a calculated one from the Materials Project"}, "values": {"static_permittivity": null, "electronic_permittivity": 8.64, "ionic_permittivity": null, "refractive_index": 2.94, "principal_refractive_indices": [2.884, 2.918, 3.017], "birefringence": 0.134, "reflectance_below_the_gap": 0.242, "electronic_polarisability_Å3_per_formula_unit": 22.4, "static_permittivity_tensor": null, "electronic_permittivity_tensor": [[8.32, 0, 0], [0, 9.1, 0], [0, 0, 8.51]], "born_charges_e": [{"site": "Pb", "mean": 4.22, "tensor": [[3.53, 0, -0.02], [0, 4.52, 0], [0.42, 0, 4.61]]}, {"site": "Y", "mean": 4.0, "tensor": [[4.67, 0, 0.9], [0, 4.23, 0], [-0.17, 0, 3.1]]}, {"site": "Cu", "mean": 0.5, "tensor": [[0.19, 0, -0.18], [0, 0.59, 0], [-0.15, 0, 0.71]]}, {"site": "S1", "mean": -2.84, "tensor": [[-2.46, 0, 1.25], [0, -3.37, 0], [0.84, 0, -2.68]]}, {"site": "S2", "mean": -2.81, "tensor": [[-3.05, 0, -0.51], [0, -2.69, 0], [-0.33, 0, -2.68]]}, {"site": "S3", "mean": -3.08, "tensor": [[-2.88, 0, -0.61], [0, -3.29, 0], [-0.1, 0, -3.07]]}], "infrared_active_frequencies_cm-1": [20, 39, 45, 71, 80, 88, 90, 96, 102, 111, 127, 165, 182, 192, 208, 212, 214, 218, 226, 239, 241, 262, 271, 277, 278, 287, 293], "permittivity_that_each_adds": null, "other_optical_frequencies_cm-1": [13, 14, 17, 31, 46, 47, 51, 57, 61, 74, 77, 85, 85, 88, 89, 92, 107, 111, 113, 130, 170, 184, 191, 197, 199, 204, 205, 210, 210, 212, 217, 218, 221, 227, 238, 254, 257, 273, 277, 293, 293, 301], "highest_polar_longitudinal_frequency_cm-1": 306}, "ground_state": {"method": "r²SCAN", "program": "dft", "energy_above_hull_meV_per_atom": 0, "magnetic_order": "none"}, "notes_on_the_results": {"notes": ["The static permittivity is too unsure to count as a result. A polar vibration, at 20 cm⁻¹, is too near zero to tell whether the crystal would distort, since for such a vibration a real frequency under 20 cm⁻¹ can't be told from an imaginary one. As calculated, the static permittivity would be 41.1 along a, 209 along b and 33.7 along c, with a mean of 94.6. The polar vibrations' mean frequency, weighted by what each adds and taken over inverse squares, is only roughly 23 cm⁻¹.", "The lowest optical vibration's kinetic energy is 99% Pb, and the highest one's 77% S and 17% Y.", "The structure's symmetry forbids piezoelectricity."]}, "run_times": {"this_property": ["r²SCAN DFPT Γ-point phonons, permittivity and Born charges with their ground state (24 atoms, 40 k-points, further k-points of its own for the field's response): 2.7 min on 16 vCPUs (AMD EPYC).", "r²SCAN DFPT Γ-point phonons with their ground state (24 atoms, 144 k-points): 4.2 min on 16 vCPUs (AMD EPYC).", "Together these used 1.8 vCPU-hours."]}}